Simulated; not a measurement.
{"formula": "VPd3", "space_group": "I4/mmm", "property": "surface energy and work function", "of": {"face": "(0 0 1)", "terminations": ["2 Pd, with VPd at 1.96 Å beneath it as cut", "VPd, with 2 Pd at 1.96 Å beneath it as cut"]}, "method": {"name": "r²SCAN on a slab", "program": "dft", "known_error": "In our r²SCAN tests on four faces of Fe and Ni, work functions were 0.25 to 1.0 eV too low, and Fe's mean surface energy matched measurement; other magnets' are untested."}, "notes": ["The slab was started in the crystal's magnetic order, and no other was tried at the face.", "The surface stress is rough: in our test on one face of a metal, it went from 0.8 to 1.9 N/m with the mesh and the thickness.", "The moments are sizes, for each element's outermost atoms, however deep those lie. Each is within a sphere whose radius is about 0.4 of its atom's shortest bond, so a change in that bond at the face changes the value by that alone.", "The cut breaks 27.0 Pd–Pd (2.74 Å) and 27.0 V–Pd (2.74 Å) bonds per nm², for the two new faces together.", "The slab's two sides differ, so its energy and stress are their means, and any pair of numbers is in the order of the terminations.", "The slab is bare and stoichiometric. A learned potential (PET-OMat) chose its cut and starting positions, from which r²SCAN relaxed it, with its middle held. A reconstruction may have been missed, and no other thickness was tried.", "The remaining notes are on the crystal's structure and ground state.", "r²SCAN can give a metal moments that are too large, or that the real one lacks, and can choose the wrong order."], "values": {"mean_surface_energy_J_per_m2": 1.88, "work_function_eV": [4.7, 4.63], "mean_tensile_surface_stress_averaged_over_directions_N_per_m": 1.5, "outer_atoms_move_out_from_slab_middle_A": [{"Pd": -0.07}, {"V": -0.09, "Pd": 0.11}], "moment_within_spheres_of_topmost_atoms_μB": [{"V": 1.56}, {"V": 2.18}], "their_moment_within_spheres_in_the_crystal_μB": [{"V": 1.61}, {"V": 1.61}]}, "structure": {"cell": {"a": 3.849, "c": 7.826}, "sites": [["V", "2a", 0, 0, 0], ["Pd", "2b", 0, 0, 0.5], ["Pd", "4d", 0, 0.5, 0.25]], "relaxed_in": "r²SCAN", "starting_structure": "a measured one from the Crystallography Open Database", "slab": {"atoms": 24, "thickness_A": 11.7, "surface_cell": {"a": 5.45, "b": 5.44, "gamma": 90.0}}}, "ground_state": {"method": "r²SCAN", "program": "dft", "energy_above_hull_meV_per_atom": 0, "magnetic_order": "antiferromagnetic"}, "notes_on_the_results": {"notes": ["Another cut of this face gives 1.97 J/m²."]}, "run_times": {"this_property": ["The learned potential PET-OMat, screening and relaxations of candidate slabs, 3 runs (at most 96 atoms): from 23 s (1 face) to 2.0 min (13 faces) on 16 vCPUs (Intel Xeon), summing to 2.9 min.", "r²SCAN relaxation in a fixed cell, 4 runs (spin-polarised, cell with vacuum): from 8.6 min (24 atoms, 56 k-points, 4 steps) to 41 min (24 atoms, 49 k-points, 4 steps) on 16 vCPUs (AMD EPYC), summing to 89 min.", "r²SCAN relaxation in a fixed cell (24 atoms, 40 k-points, spin-polarised, cell with vacuum, 4 steps): 47 min on 32 vCPUs (AMD EPYC).", "r²SCAN single point, 7 runs (spin-polarised): from 1.7 min (8 atoms, 1,824 k-points) to 30 min (24 atoms, 96 k-points, cell with vacuum) on 16 vCPUs (AMD EPYC), summing to 52 min.", "r²SCAN single point, 2 runs (spin-polarised, cell with vacuum): 23 min (24 atoms, 100 k-points) and 35 min (48 atoms, 48 k-points) on 32 vCPUs (Intel Xeon).", "r²SCAN relaxation in a fixed cell, with its SCF unconverged, 2 runs (24 atoms, spin-polarised, cell with vacuum): 13 min (49 k-points) and 20 min (40 k-points) on 16 vCPUs (AMD EPYC).", "r²SCAN single point, with its SCF unconverged (24 atoms, 100 k-points, spin-polarised, cell with vacuum): 14 min on 16 vCPUs (AMD EPYC).", "r²SCAN single point, with its SCF unconverged (48 atoms, 48 k-points, spin-polarised, cell with vacuum): 17 min on 32 vCPUs (AMD EPYC).", "r²SCAN single point, out of memory (48 atoms, 48 k-points, spin-polarised, cell with vacuum): 2 s on 32 vCPUs (Intel Xeon).", "Together these used 115 vCPU-hours.", "These runs were for 5 cuts of its faces together."]}}